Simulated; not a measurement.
{"formula": "Ni5Zn2Sb", "space_group": "I4/mmm", "property": "Mössbauer parameters", "of": {"nucleus": "121Sb"}, "method": {"name": "r²SCAN", "program": "dft", "known_error": "In our tests its isomer shifts missed 16 measured ones by 0.5 mm/s on average, and its quadrupole couplings missed 83 measured ones of various elements, three of them Sb's, by 10% in the median."}, "notes": ["The parameters are for atoms at rest. Velocities are for the γ ray of 37.13 keV. The coupling is eQVzz, for the ground level's tabulated quadrupole moment Q of −543 mb (Stone, IAEA, INDC(NDS)-0833, 2021).", "The isomer shift is against InSb, from the density at the nucleus by a straight line that is fitted to the measured shifts of 16 sites. In our tests that line put InSb itself at +0.47 mm/s, and not at zero. How well it ranks similar crystals hasn't been tested.", "Spin–orbit coupling is left out, which can move the gradients at and beside Sb. In our tests it moved some heavy elements' by next to nothing, and Bi's in Bi₂Se₃ by over half."], "structure": {"cell": {"a": 3.724, "c": 13.932}, "sites": [["Ni", "2a", 0, 0, 0], ["Ni", "8g", 0, 0.5, 0.1295], ["Zn", "4e", 0, 0, 0.2465], ["Sb", "2b", 0, 0, 0.5]], "relaxed_in": "r²SCAN", "starting_structure": "a calculated one from the Alexandria database"}, "values": {"sites": {"Sb": {"isomer_shift_mm_per_s": 3.23, "quadrupole_coupling_mm_per_s": -0.53, "Vzz_1e21_V_per_m2": 1.21, "asymmetry": 0, "Vzz_axis": "along c"}}}, "ground_state": {"method": "r²SCAN", "program": "dft", "energy_above_hull_meV_per_atom": 27, "magnetic_order": "none"}, "notes_on_the_results": {"notes": ["By Löwdin's projections, Sb's valence shell holds 1.61 s and 3.68 p electrons, of which the p orbital along the axis of Vzz holds 1.23 electrons, and the two across it 1.23 each on average. These counts move charge from anions to cations, so they compare only between sites with like neighbours, and to about 0.03 electron. In our tests an imbalance of under 0.2 electron followed the gradient poorly. In a few test crystals an s electron was worth about −19 mm/s of shift, and a p electron +1."]}, "run_times": {"this_property": ["r²SCAN single point with electric field gradients (8 atoms, 4,096 k-points): 22 s on 16 vCPUs (AMD EPYC).", "r²SCAN single point with electric field gradients (8 atoms, 1,944 k-points): 33 s on 4 vCPUs (AMD EPYC).", "r²SCAN single point (8 atoms, 1,125 k-points): 33 s on 4 vCPUs (AMD EPYC).", "Together these used 10 vCPU-minutes."]}}